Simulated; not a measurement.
{"material": "amorphous SiO₂/largely crystalline HfO₂ with an oxide layer of 75% Ac and 25% Ga", "family": "dipole layers between amorphous silica and largely crystalline hafnia", "design": {"dopant": "Ac", "codopant": "Ga", "share": 25}, "added_cations_1e14_per_cm2": {"Ac": 5.44, "Ga": 1.81}, "method": "Learned potentials made this structure. NEP89 quenched the two films, and PET-MAD relaxed them, and then, with every mass set to 25 u, melted the middle of the stack at 5000 K, held it at 3200 K for 4.5 ps, cooled it to 1400 K in 9 ps and then to 100 K, and relaxed it. r²SCAN at 500 eV (PAW, Γ point, dipole correction) then relaxed it for up to 12 steps, towards 0.12 eV/Å. Atoms tagged 0 stayed where the potentials put them, and those tagged 2 moved as one body. The undoped stacks' and crystalline oxides' values were calculated beforehand in the DFT code, with the same PAW files. A threshold shift is the vacuum step of a blank, which is the same stack with a layer of HfO₂, less this stack's.", "check_against_measurements": "This method missed its check: for six elements, differences between mean shifts were 0.32 V off, where 0.25 was allowed and predicting no change gives 0.44. That supports a large change's direction, and not its size. The other quantities are unchecked. No measured shift was compared for Ac. No measured shift was compared for Ga.", "limits": "There is no silicon channel, gate metal or fixed charge, and the layer was put at the interface by hand. The potentials have no explicit long-range electrostatics. PET-MAD's energies favour large dipoles more than r²SCAN's do, so it probably exaggerates differences between layers. The slab's free faces can set its gap. The melt's height is fixed by an assumed volume for each oxide, which the added thickness mostly repeats.", "note": "This is one small glass. Its step scatters from glass to glass by 0.6 to 1.2 V, depending on the layer, so only the mean of many is a prediction. A state's shares are as the DFT code divides it among the atoms, and another division would give other shares.", "zero_of_the_shifts": "The blank only adds HfO₂ to HfO₂, which should shift nothing, yet its vacuum step lies 0.26 ± 0.05 V from that of the stack with no layer, for an unknown cause. So the zero of these shifts is unsure by about that much, and those from the blank were mostly more negative than the measured ones.", "threshold_shift_of_all_cells_V": {"mean": -0.491, "standard_error": 0.072, "cells": 126, "mean_from_the_stack_with_no_layer": -0.238}, "r2SCAN": {"vacuum_step_hafnia_less_silica_eV": -1.68, "slab_gap_eV": 3.133, "highest_filled_state_shares": {"O": 0.94, "Si": 0.02, "Hf": 0.01, "Ga": 0.0, "Ac": 0.03}, "lowest_empty_state_shares": {"O": 0.39, "Si": 0.0, "Hf": 0.61, "Ga": 0.0, "Ac": 0.0}, "threshold_shift_V": 0.673, "largest_force_left_eV_per_angstrom": 0.184, "dopants": {"Ac": {"effective_coordination_number": 5.11, "oxygen_bond_angstrom": 2.503, "share_of_its_oxygens_on_Si": 0.59, "share_of_its_oxygens_on_Hf": 0.36}, "Ga": {"effective_coordination_number": 3.83, "oxygen_bond_angstrom": 1.876, "share_of_its_oxygens_on_Si": 0.0, "share_of_its_oxygens_on_Hf": 0.75}}, "Si_O_Si_bridges": 42, "oxygens_on_one_Si": 12, "O_O_bonds": 0}, "structure_from_the_learned_potentials": {"cell_angstrom": [10.5, 10.5, 30.0], "elements": "O Si O Si O O O O O O Si O Si O O O O Si O Si O O O Si O O Si O O O O Si Si Si O O Si O Si O O O O O O O Si Si Si O Si O Si Si O Si O O O O Si O Si Si O O O O O O Si O O Hf O O Hf Hf Hf Hf O Hf O O Hf O Hf Hf Hf Hf O Hf O O O Hf O O Hf Hf O O O O O O O O O O O Hf Hf O O O O O Hf O Hf Hf O Hf Hf O O O Hf O O O O O O O Hf O O O O O O O Ga O Ac O Ac O Ac O O O O O O O Ga O O Ac Ac Ac", "tags": "01110011101001001010010001100110000011100011000111010000011110111111101121121222211212222111122112211222212212121121222121121112222112111112121111111111111111111111", "positions_angstrom": [[3.092, 1.121, 7.79], [2.414, 8.699, 16.173], [5.541, 5.814, 9.664], [7.469, 10.145, 10.962], [2.183, 6.984, 5.999], [3.866, 6.94, 8.04], [1.584, 2.169, 9.894], [0.887, 9.775, 11.874], [2.83, 0.948, 11.871], [9.058, 6.115, 8.708], [2.386, 9.927, 11.28], [5.565, 9.463, 7.632], [1.804, 0.98, 8.756], [10.177, 8.134, 10.198], [3.583, 2.873, 5.976], [0.832, 9.074, 6.637], [9.131, 3.343, 10.661], [8.568, 6.41, 7.198], [2.168, 10.163, 9.665], [7.041, 9.083, 8.193], [3.903, 4.361, 8.273], [3.9, 8.958, 16.646], [1.005, 6.893, 8.31], [4.42, 4.039, 6.759], [9.868, 6.897, 6.308], [5.135, 4.865, 11.998], [9.972, 3.001, 13.416], [9.535, 0.22, 5.629], [8.294, 2.97, 8.259], [2.43, 7.734, 14.878], [3.445, 8.899, 11.83], [8.001, 0.454, 6.162], [0.483, 0.132, 6.364], [3.167, 1.306, 6.185], [6.786, 10.088, 5.424], [8.024, 4.979, 6.575], [3.464, 5.003, 11.913], [7.738, 5.489, 11.283], [9.237, 4.815, 11.32], [7.524, 7.674, 7.44], [7.779, 2.079, 5.983], [0.487, 0.898, 7.811], [7.125, 9.047, 9.791], [10.199, 7.675, 12.871], [7.997, 10.326, 7.691], [5.934, 3.531, 6.966], [3.774, 6.914, 6.395], [7.939, 2.635, 9.818], [1.932, 2.265, 11.485], [5.21, 10.419, 14.761], [7.532, 3.424, 6.907], [6.544, 3.38, 10.346], [3.947, 5.738, 9.146], [5.308, 9.598, 6.035], [4.627, 8.132, 5.683], [0.841, 7.464, 6.787], [4.285, 0.281, 5.617], [7.758, 1.101, 10.227], [8.797, 9.678, 11.743], [0.661, 2.407, 12.478], [1.186, 3.091, 16.151], [4.343, 5.45, 5.931], [10.362, 6.723, 9.468], [6.268, 4.941, 10.804], [6.27, 10.284, 11.999], [2.854, 5.794, 13.119], [3.027, 3.424, 11.821], [3.051, 5.686, 10.468], [0.021, 3.341, 14.964], [1.712, 0.873, 5.552], [10.129, 8.77, 11.716], [10.489, 5.616, 10.665], [3.737, 3.14, 22.569], [6.549, 8.504, 19.174], [2.541, 1.429, 20.907], [8.937, 8.387, 24.524], [1.328, 8.331, 19.24], [10.234, 3.136, 24.152], [2.323, 8.388, 23.051], [4.986, 3.136, 24.153], [6.458, 10.136, 22.762], [6.546, 1.376, 19.216], [2.532, 10.273, 18.936], [8.986, 6.635, 22.566], [9.203, 10.13, 20.443], [8.937, 1.389, 24.524], [10.234, 6.635, 24.152], [10.235, 10.135, 24.153], [7.571, 1.386, 23.048], [1.669, 4.904, 18.85], [0.381, 3.565, 19.647], [3.92, 2.996, 20.464], [5.289, 10.161, 18.906], [8.986, 10.135, 22.566], [3.688, 8.389, 24.527], [7.485, 6.905, 16.35], [9.296, 7.334, 15.739], [3.688, 4.893, 24.528], [2.322, 4.889, 23.052], [4.011, 6.76, 20.465], [9.746, 4.578, 12.867], [0.878, 4.886, 24.574], [3.688, 1.389, 24.526], [8.938, 4.888, 24.524], [1.209, 6.638, 22.763], [5.618, 3.454, 19.42], [8.988, 3.136, 22.565], [6.131, 8.385, 24.572], [8.13, 0.422, 15.678], [6.459, 3.136, 22.763], [10.318, 1.326, 20.618], [4.985, 10.135, 24.153], [1.229, 1.428, 19.188], [7.791, 8.407, 20.906], [6.13, 1.386, 24.574], [6.117, 1.352, 17.202], [1.208, 3.136, 22.764], [1.209, 10.138, 22.764], [7.572, 4.886, 23.048], [5.096, 8.464, 20.682], [2.321, 1.388, 23.052], [9.091, 6.806, 20.344], [10.34, 8.427, 20.659], [7.571, 8.387, 23.049], [3.942, 10.158, 20.436], [8.117, 2.708, 18.716], [7.825, 10.194, 18.99], [3.737, 10.137, 22.568], [4.985, 6.635, 24.152], [6.458, 6.636, 22.761], [3.737, 6.639, 22.568], [7.815, 1.39, 20.947], [2.595, 8.389, 20.874], [0.88, 8.386, 24.576], [8.562, 2.333, 13.58], [5.089, 1.348, 20.708], [9.1, 3.011, 20.399], [5.747, 2.755, 14.761], [8.073, 4.914, 20.546], [0.88, 1.386, 24.576], [0.314, 6.333, 19.374], [6.13, 4.885, 24.574], [8.165, 7.23, 18.645], [7.214, 5.062, 17.221], [6.497, 10.279, 16.102], [1.748, 10.135, 15.733], [4.61, 8.136, 13.802], [2.547, 2.697, 15.449], [9.944, 9.712, 16.373], [1.291, 8.094, 17.216], [0.685, 6.25, 14.36], [2.952, 4.861, 20.752], [6.707, 8.672, 17.031], [2.796, 6.695, 18.896], [6.364, 6.907, 14.794], [0.681, 1.928, 17.218], [2.788, 2.919, 18.773], [0.059, 10.081, 18.78], [6.737, 4.874, 18.985], [1.242, 4.559, 16.915], [5.712, 6.389, 19.42], [7.679, 2.87, 15.9], [5.305, 1.736, 12.879], [3.725, 1.001, 16.587]]}, "structure_after_r2SCAN": {"cell_angstrom": [10.5, 10.5, 30.0], "elements": "O Si O Si O O O O O O Si O Si O O O O Si O Si O O O Si O O Si O O O O Si Si Si O O Si O Si O O O O O O O Si Si Si O Si O Si Si O Si O O O O Si O Si Si O O O O O O Si O O Hf O O Hf Hf Hf Hf O Hf O O Hf O Hf Hf Hf Hf O Hf O O O Hf O O Hf Hf O O O O O O O O O O O Hf Hf O O O O O Hf O Hf Hf O Hf Hf O O O Hf O O O O O O O Hf O O O O O O O Ga O Ac O Ac O Ac O O O O O O O Ga O O Ac Ac Ac", "tags": "01110011101001001010010001100110000011100011000111010000011110111111101121121222211212222111122112211222212212121121222121121112222112111112121111111111111111111111", "positions_angstrom": [[3.092, 1.121, 7.79], [2.367, 9.135, 15.877], [5.534, 5.84, 9.659], [7.549, 10.093, 10.951], [2.183, 6.984, 5.999], [3.866, 6.94, 8.04], [1.526, 2.159, 9.892], [0.984, 9.641, 11.918], [2.76, 0.986, 11.86], [9.058, 6.115, 8.708], [2.416, 9.948, 11.234], [5.565, 9.463, 7.632], [1.804, 0.98, 8.756], [10.179, 8.162, 10.137], [3.583, 2.873, 5.976], [0.832, 9.074, 6.637], [9.124, 3.396, 10.62], [8.568, 6.41, 7.198], [2.121, 10.16, 9.634], [7.041, 9.083, 8.193], [3.903, 4.361, 8.273], [3.749, 9.611, 16.497], [1.005, 6.893, 8.31], [4.42, 4.039, 6.759], [9.868, 6.897, 6.308], [5.063, 4.734, 11.914], [9.656, 2.965, 13.251], [9.535, 0.22, 5.629], [8.294, 2.97, 8.259], [2.545, 8.01, 14.72], [3.574, 8.95, 11.568], [8.001, 0.454, 6.162], [0.483, 0.132, 6.364], [3.167, 1.306, 6.185], [6.786, 10.088, 5.424], [8.024, 4.979, 6.575], [3.396, 5.006, 11.905], [7.687, 5.494, 11.275], [9.212, 4.869, 11.307], [7.524, 7.674, 7.44], [7.779, 2.079, 5.983], [0.487, 0.898, 7.811], [7.214, 9.012, 9.772], [10.113, 7.59, 12.774], [7.997, 10.326, 7.691], [5.934, 3.531, 6.966], [3.774, 6.914, 6.395], [7.943, 2.643, 9.812], [1.776, 2.262, 11.515], [5.112, 10.537, 14.409], [7.532, 3.424, 6.907], [6.533, 3.387, 10.266], [3.947, 5.738, 9.146], [5.308, 9.598, 6.035], [4.627, 8.132, 5.683], [0.841, 7.464, 6.787], [4.285, 0.281, 5.617], [7.697, 1.118, 10.267], [8.93, 9.768, 11.695], [0.423, 2.283, 12.449], [0.684, 3.292, 15.957], [4.343, 5.45, 5.931], [10.363, 6.728, 9.46], [6.234, 4.924, 10.779], [6.349, 10.07, 11.981], [2.952, 5.945, 13.078], [2.731, 3.519, 11.876], [3.027, 5.686, 10.44], [-0.591, 3.102, 14.899], [1.712, 0.873, 5.552], [10.175, 8.73, 11.68], [10.483, 5.635, 10.654], [3.509, 3.326, 22.309], [6.298, 8.65, 18.95], [2.294, 1.65, 20.662], [8.709, 8.572, 24.264], [1.101, 8.546, 18.926], [10.006, 3.321, 23.892], [2.095, 8.574, 22.791], [4.758, 3.322, 23.893], [6.23, 10.322, 22.502], [6.27, 1.526, 18.963], [2.248, 10.398, 18.803], [8.758, 6.821, 22.306], [8.958, 10.308, 20.147], [8.709, 1.574, 24.264], [10.006, 6.821, 23.892], [10.007, 10.321, 23.893], [7.343, 1.572, 22.788], [1.358, 5.076, 18.591], [0.115, 3.772, 19.458], [3.66, 3.203, 20.183], [5.098, 10.294, 18.749], [8.758, 10.32, 22.306], [3.46, 8.575, 24.267], [7.446, 7.061, 16.205], [9.245, 7.577, 15.667], [3.46, 5.078, 24.268], [2.094, 5.075, 22.792], [3.721, 6.926, 20.187], [9.702, 4.582, 12.843], [0.65, 5.072, 24.314], [3.46, 1.575, 24.266], [8.71, 5.073, 24.264], [0.981, 6.824, 22.503], [5.393, 3.665, 19.222], [8.76, 3.322, 22.305], [5.903, 8.571, 24.312], [7.774, 0.623, 15.555], [6.231, 3.321, 22.503], [10.066, 1.502, 20.339], [4.757, 10.321, 23.893], [1.019, 1.562, 18.945], [7.554, 8.588, 20.673], [5.902, 1.571, 24.314], [5.73, 1.531, 17.0], [0.98, 3.322, 22.504], [0.981, 10.324, 22.504], [7.344, 5.072, 22.788], [4.832, 8.6, 20.465], [2.093, 1.573, 22.792], [8.885, 6.991, 20.112], [10.104, 8.627, 20.384], [7.343, 8.572, 22.789], [3.715, 10.318, 20.188], [7.87, 2.843, 18.449], [7.574, 10.365, 18.731], [3.509, 10.323, 22.308], [4.757, 6.821, 23.892], [6.23, 6.821, 22.501], [3.509, 6.825, 22.308], [7.557, 1.568, 20.705], [2.335, 8.522, 20.623], [0.652, 8.572, 24.316], [8.152, 2.448, 13.171], [4.81, 1.547, 20.441], [8.838, 3.178, 20.125], [5.275, 2.825, 14.543], [7.816, 5.09, 20.349], [0.652, 1.571, 24.316], [0.064, 6.533, 19.117], [5.902, 5.071, 24.314], [7.922, 7.367, 18.457], [7.068, 5.213, 17.061], [6.131, 10.395, 15.955], [1.576, 10.451, 15.278], [4.727, 8.175, 13.505], [2.002, 3.348, 15.084], [9.779, 10.017, 16.015], [1.22, 8.47, 16.901], [0.801, 6.4, 14.39], [2.672, 5.054, 20.538], [6.459, 8.759, 16.814], [2.538, 6.84, 18.594], [6.458, 6.884, 14.594], [0.501, 2.059, 17.014], [2.526, 3.172, 18.503], [-0.203, 10.265, 18.497], [6.503, 5.08, 18.786], [0.592, 4.748, 16.743], [5.442, 6.566, 19.167], [7.287, 3.062, 15.733], [5.603, 1.743, 12.567], [3.507, 1.6, 15.789]]}, "run_times": ["melt and quench of 2 cells with the learned potential PET-MAD, 64 runs (164 atoms): 3,773 to 7,438 s each on 4 vCPUs (AMD EPYC).", "r²SCAN relaxation, 128 runs (164 atoms): 340 to 8,489 s each on 16 vCPUs (AMD EPYC, Intel Xeon).", "HSE06 single point, 4 runs (164 atoms): 819 to 1,460 s each on 16 vCPUs (AMD EPYC)."]}